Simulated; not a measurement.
{"formula": "SrZn2GaSi", "space_group": "I4mm", "property": "orbital make-up of the electronic states", "method": {"name": "r²SCAN, with Löwdin's projections of the states", "program": "our DFT code", "known_error": "In our tests on 61 crystals, our DFT code and VASP agreed within 0.05 eV on a centre and 1 point on a share nine times in ten, but another choice of orbitals often changes a share by 10 to 60% of itself, and typically moves a centre by 0.1 eV, or by 0.3 for an early metal's d and 0.7 for a metal's p."}, "notes": ["Our DFT code projects the states on free atoms' orbitals, made orthogonal by Löwdin's method, and our own script averages over energy, so counts and shares are approximate.", "A shell's centre is the mean energy of the middle 80% of its filled states, over all its element's atoms, and its marks are the means around their 10% and 90% points. Its count includes its share of the bonds, so a formally empty shell has one too.", "In our tests against measurement (in arXiv:1505.05245 and arXiv:2007.11150), r²SCAN put the d states of Zn and Cd 1.6 to 3.2 eV too high.", "Energies are from the Fermi level, and states are counted down to −17 eV. A shell may have gaps between its marks, so its centre is a mean and needn't be a level. Weight in a distant band can pull a mark far out, and the centre too.", "Densities of states are of both spins, and are converged to about 5%, except beside narrow peaks and in dips. Those at the Fermi level are averaged over about 0.1 eV, so beside a steep edge they take in its tail.", "The rest of the states lies in shells that aren't named, such as most elements' outer s, or in no orbital, as between the atoms. Most metals' empty p shells aren't projected on, so their neighbours' counts and shares take in part of that weight.", "The empty d shell of Sr is projected on for the shares, and not for the counts.", "The d shell of Sr is wide enough to take in part of the neighbours' states, so its weight at the Fermi level can be too high."], "structure": {"cell": {"a": 4.261, "c": 10.706}, "sites": [["Sr", "2a", 0, 0, 0], ["Zn", "4b", 0, 0.5, 0.2476], ["Ga", "2a", 0, 0, 0.3833], ["Si", "2a", 0, 0, 0.6157]], "relaxed_in": "r²SCAN", "starting_structure": "a calculated one from the Open Quantum Materials Database"}, "values": {"filled_shells": {"Zn 3d": {"electrons_per_atom": 10.0, "centre_eV": -7.64, "lower_mark_eV": -8.0, "upper_mark_eV": -7.3}, "Ga 4s": {"electrons_per_atom": 1.4, "centre_eV": -6.73, "lower_mark_eV": -9.3, "upper_mark_eV": -2.6}, "Ga 4p": {"electrons_per_atom": 3.2, "centre_eV": -2.69, "lower_mark_eV": -7.0, "upper_mark_eV": -0.6}, "Si 3p": {"electrons_per_atom": 3.8, "centre_eV": -2.94, "lower_mark_eV": -6.5, "upper_mark_eV": -1.0}}, "states_at_the_fermi_level_per_eV_per_atom": 0.23, "mean_states_per_eV_per_atom_in_ranges_from_the_fermi_level": {"−1.5 to 0 eV": 0.32, "−0.3 to 0 eV": 0.24, "0 to 0.3 eV": 0.21, "0 to 1.5 eV": 0.25}, "shares_at_the_fermi_level_percent": {"Ga 4p": 35, "Sr 4d": 27, "Si 3p": 17, "Zn 3d": 2, "Ga 4s": 1, "the rest": 18}, "states_at_the_fermi_level_per_eV_per_atom_of_its_element": {"Sr 4d": 0.31, "Zn 3d": 0.01, "Ga 4s": 0.017, "Ga 4p": 0.4, "Si 3p": 0.2}}, "ground_state": {"method": "r²SCAN", "program": "our DFT code", "energy_above_hull_meV_per_atom": 0, "magnetic_order": "none"}, "notes_on_the_results": {"notes": ["Within 1.5 eV of the Fermi level the density of states, per eV and atom and averaged over about 0.1 eV, is highest (0.52) at the lower end of that range. Within 1.5 eV of the Fermi level it is lowest (0.16) at +0.45 eV."]}, "run_times": {"this_property": ["Our DFT code, r²SCAN single point with density of states, 2 runs (5 atoms, 9×9×9 k-mesh, 17×17×17 k-mesh for the density of states): 50 to 59 s each on 4 vCPUs (AMD EPYC).", "Of these, the runs added for the analysis of the shells (methods run: r²SCAN) used 3.9 vCPU-minutes.", "Of these, the runs added for the analysis of the Fermi level (methods run: r²SCAN) used 3.3 vCPU-minutes.", "A calculation may also rest on runs that weren't added for it."]}}